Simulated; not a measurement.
{"formula": "CaPtGe2", "space_group": "Immm", "property": "a calculation that gave no result", "of": {"calculation": "a search for hops in a learned potential", "settings": {"ion": "Ge", "by": "vacancy"}}, "method": {"name": "a search for hops in a learned potential, for the crystal as relaxed in r²SCAN", "program": "UPET 0.3.1, and the DFT code"}, "caution": "The crystal's structure or ground state is in some doubt; see the notes after the results.", "structure": {"cell": {"a": 4.417, "b": 8.851, "c": 16.109}, "sites": [["Ca", "4g", 0, 0.247, 0], ["Ca", "4i", 0, 0, 0.2028], ["Pt", "8l", 0, 0.2505, 0.3517], ["Ge", "4i", 0, 0, 0.4229], ["Ge", "4j", 0.5, 0, 0.0748], ["Ge", "8l", 0, 0.3511, 0.1974]], "relaxed_in": "r²SCAN", "starting_structure": "a calculated one from the Materials Project"}, "ground_state": {"method": "r²SCAN", "program": "dft", "energy_above_hull_meV_per_atom": 0, "magnetic_order": "none"}, "notes_on_the_results": {"notes": ["No barrier is given for Ge by vacancies, since the lowest path that was found between Ge's own sites needs a hop of 3.22 Å, while Pt's lie 2.50 Å from them, so that a cycle of jumps through those, which isn't tried, may be lower. So DFT had no sound path to calculate. The search ran in the learned potential PET-MAD, in a supercell of 128 atoms that repeats every 12.5 Å, with the crystal's lattice held. The vacancy and its saddles were then relaxed again in a cell of 256 atoms (17.7 Å), whose energies are given. The vacancy is lowest at Ge3. It is 0.09 eV higher at Ge1 and 0.65 eV higher at Ge2. Energies are counted from the vacancy's lowest form. The vacancy's lowest hops are one from Ge3 to Ge3, of 2.64 Å along b, with its saddle at 0.47 eV; one from Ge3 to Ge1, of 3.22 Å, at 0.53 eV; one from Ge1 to Ge1, of 2.49 Å along c, at 0.68 eV; one from Ge2 to Ge2, of 2.41 Å along c, at 1.14 eV; one from Ge1 to Ge1, of 4.42 Å along a, at 1.70 eV. Of 12 candidate hops, 8 were followed to a saddle. As the potential relaxes them, without DFT, the hops that it followed to a saddle cross the crystal along a at 0.53 eV, which fails a check and may be far off. That figure doesn't count as a value. Every barrier, place, length and energy here, but the perfect crystal's, comes from structures that the learned potential relaxed and DFT didn't. Within one search, any second potential only recalculates the energies, with no atom moved, and its figures aren't given here.", "The remaining notes are on the crystal's structure and ground state.", "Learned potentials relaxed some other structures of this formula and put them higher, and DFT didn't calculate them, so one may still be lower."]}, "run_times": {"this_calculation": ["The learned potential PET-MAD, relaxations and nudged elastic bands for a vacancy's hops, then single points of the smaller cell in PET-OMat (127 atoms, at least 8 paths, minima and saddles relaxed again with 255 atoms): 20 min on 16 vCPUs (AMD EPYC)."]}}